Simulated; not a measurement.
{"material": "amorphous SiO₂/largely crystalline HfO₂ with an oxide layer of 75% Pb and 25% Ta", "family": "dipole layers between amorphous silica and largely crystalline hafnia", "design": {"dopant": "Pb", "codopant": "Ta", "share": 25}, "added_cations_1e14_per_cm2": {"Pb": 5.44, "Ta": 1.81}, "method": "Learned potentials made this structure. NEP89 quenched the two films, and PET-MAD relaxed them, and then, with every mass set to 25 u, melted the middle of the stack at 5000 K, held it at 3200 K for 4.5 ps, cooled it to 1400 K in 9 ps and then to 100 K, and relaxed it. r²SCAN at 500 eV (PAW, Γ point, dipole correction) then relaxed it for up to 12 steps, towards 0.12 eV/Å. Atoms tagged 0 stayed where the potentials put them, and those tagged 2 moved as one body. The undoped stacks' and crystalline oxides' values were calculated beforehand in the DFT code, with the same PAW files. A threshold shift is the vacuum step of a blank, which is the same stack with a layer of HfO₂, less this stack's.", "check_against_measurements": "This method missed its check: for six elements, differences between mean shifts were 0.32 V off, where 0.25 was allowed and predicting no change gives 0.44. That supports a large change's direction, and not its size. The other quantities are unchecked. No measured shift was compared for Pb.", "limits": "There is no silicon channel, gate metal or fixed charge, and the layer was put at the interface by hand. The potentials have no explicit long-range electrostatics. PET-MAD's energies favour large dipoles more than r²SCAN's do, so it probably exaggerates differences between layers. The slab's free faces can set its gap. The melt's height is fixed by an assumed volume for each oxide, which the added thickness mostly repeats.", "note": "This is one small glass. Its step scatters from glass to glass by 0.6 to 1.2 V, depending on the layer, so only the mean of many is a prediction. A state's shares are as the DFT code divides it among the atoms, and another division would give other shares.", "zero_of_the_shifts": "The blank only adds HfO₂ to HfO₂, which should shift nothing, yet its vacuum step lies 0.26 ± 0.05 V from that of the stack with no layer, for an unknown cause. So the zero of these shifts is unsure by about that much, and those from the blank were mostly more negative than the measured ones.", "threshold_shift_of_all_cells_V": {"mean": -0.718, "standard_error": 0.073, "cells": 128, "mean_from_the_stack_with_no_layer": -0.453}, "r2SCAN": {"vacuum_step_hafnia_less_silica_eV": -0.33, "slab_gap_eV": 3.494, "highest_filled_state_shares": {"O": 0.94, "Si": 0.0, "Hf": 0.05, "Pb": 0.01, "Ta": 0.0}, "lowest_empty_state_shares": {"O": 0.34, "Si": 0.04, "Hf": 0.0, "Pb": 0.04, "Ta": 0.58}, "threshold_shift_V": -1.447, "largest_force_left_eV_per_angstrom": 0.11, "dopants": {"Pb": {"effective_coordination_number": 3.27, "oxygen_bond_angstrom": 2.328, "share_of_its_oxygens_on_Si": 0.6, "share_of_its_oxygens_on_Hf": 0.65}, "Ta": {"effective_coordination_number": 5.25, "oxygen_bond_angstrom": 1.947, "share_of_its_oxygens_on_Si": 0.55, "share_of_its_oxygens_on_Hf": 0.45}}, "Si_O_Si_bridges": 39, "oxygens_on_one_Si": 18, "O_O_bonds": 0}, "structure_from_the_learned_potentials": {"cell_angstrom": [10.5, 10.5, 30.0], "elements": "O O Si O Si Si Si O O O O Si O O O O O O O Si O Si O Si O Si Si O O Si O Si O O O O O Si O O Si O Si Si O O Si O O O O Si Si O O O Si O Si O O O O O O O O Si O Si Si O O O O O Hf O O Hf Hf Hf O O Hf O O O O O Hf O O Hf Hf Hf Hf O O O O O Hf O Hf O O O Hf O O O O O O O Hf Hf Hf Hf Hf O Hf Hf O O O O O O Hf O O Hf O O O Hf O O Hf O O O Pb Pb O Pb O O Ta O O O O O O O Ta Pb O Pb Pb", "tags": "1010111001001001011010101001001001000011101110100000010011100111011000101121211111112112222112121211112112212112222211111121211111112111122111111111111111111111111", "positions_angstrom": [[3.657, 1.353, 9.976], [4.858, 1.587, 7.619], [4.971, 6.87, 9.515], [4.294, 5.002, 6.697], [3.789, 4.385, 14.7], [2.785, 0.996, 11.279], [3.791, 10.031, 15.62], [9.667, 4.363, 6.102], [8.791, 8.791, 8.245], [1.201, 1.349, 11.104], [9.619, 6.216, 7.765], [8.195, 3.984, 6.723], [4.196, 6.085, 10.743], [8.882, 0.385, 5.151], [7.023, 5.058, 6.366], [7.994, 2.558, 10.748], [2.601, 3.229, 5.886], [2.989, 9.901, 11.487], [7.2, 1.597, 14.122], [2.325, 1.642, 5.987], [9.195, 0.895, 15.499], [7.65, 1.052, 5.996], [0.416, 8.53, 12.279], [9.894, 7.629, 8.502], [5.445, 9.306, 12.434], [5.708, 5.776, 6.954], [1.197, 8.036, 6.226], [9.551, 6.288, 12.368], [0.794, 8.129, 7.823], [0.125, 5.529, 6.671], [5.851, 8.089, 10.132], [8.999, 10.402, 8.251], [2.305, 1.253, 7.59], [3.494, 7.641, 12.772], [0.942, 1.291, 5.244], [7.701, 0.554, 7.548], [5.988, 5.991, 8.542], [3.509, 1.893, 8.496], [7.855, 9.494, 11.461], [7.053, 7.152, 12.245], [3.187, 6.227, 12.058], [0.524, 9.231, 5.373], [6.578, 8.549, 11.505], [3.837, 9.187, 12.654], [5.267, 3.704, 14.363], [8.339, 3.732, 8.319], [0.252, 7.113, 11.556], [3.242, 3.494, 8.506], [4.696, 9.592, 7.063], [5.389, 7.23, 6.293], [7.774, 2.646, 5.944], [4.857, 0.524, 6.361], [4.173, 8.086, 6.97], [7.993, 5.224, 10.55], [3.883, 7.493, 8.464], [3.593, 0.827, 5.378], [8.541, 3.858, 9.902], [3.449, 9.949, 14.025], [8.008, 5.83, 12.078], [1.544, 5.079, 7.331], [6.196, 0.616, 5.463], [9.533, 1.392, 12.84], [3.482, 5.166, 13.248], [10.167, 7.314, 10.053], [0.556, 6.672, 5.605], [9.399, 0.451, 9.718], [1.635, 6.23, 11.565], [10.387, 0.167, 5.73], [2.803, 8.039, 6.11], [2.924, 4.26, 7.101], [8.813, 1.874, 14.255], [10.269, 0.291, 7.341], [2.997, 1.047, 20.234], [8.407, 1.071, 22.057], [6.048, 4.51, 23.026], [2.779, 0.668, 16.186], [1.773, 6.256, 24.003], [5.01, 6.277, 21.608], [2.182, 3.223, 18.299], [1.622, 6.244, 20.221], [7.185, 4.188, 15.066], [7.165, 0.633, 16.232], [2.574, 3.381, 14.986], [8.454, 7.892, 22.067], [9.458, 1.007, 23.78], [9.917, 2.732, 19.338], [0.308, 0.926, 20.899], [6.046, 1.009, 23.033], [8.244, 2.757, 24.127], [3.102, 8.008, 23.964], [6.936, 6.262, 22.407], [7.385, 4.763, 13.089], [2.568, 6.32, 18.33], [1.773, 9.753, 24.006], [4.052, 8.033, 22.135], [6.936, 2.758, 22.408], [1.402, 2.57, 20.264], [8.242, 6.251, 24.123], [7.592, 6.28, 20.308], [4.293, 9.947, 18.417], [7.645, 1.042, 18.206], [5.311, 7.313, 17.83], [9.46, 4.508, 23.768], [4.691, 2.536, 18.106], [6.653, 2.971, 18.488], [3.098, 1.005, 23.954], [0.021, 2.749, 23.064], [9.058, 3.405, 14.661], [6.936, 9.759, 22.411], [8.46, 4.489, 22.002], [2.504, 6.302, 22.122], [8.242, 9.753, 24.133], [0.02, 6.255, 23.067], [0.02, 9.753, 23.076], [6.046, 8.009, 23.034], [0.733, 4.502, 24.84], [4.038, 4.518, 22.08], [4.021, 0.998, 22.123], [3.69, 4.606, 18.135], [9.193, 4.556, 20.089], [3.273, 1.149, 18.163], [7.161, 5.822, 16.166], [9.458, 8.008, 23.776], [9.086, 7.991, 20.111], [3.1, 4.509, 23.952], [8.321, 7.73, 18.221], [9.86, 9.733, 19.172], [2.487, 9.767, 22.096], [1.783, 8.94, 18.278], [7.467, 2.665, 20.349], [6.987, 6.226, 18.268], [5.0, 9.773, 21.585], [0.733, 1.008, 24.849], [8.834, 0.874, 20.037], [0.59, 8.082, 20.756], [3.186, 4.651, 20.204], [0.666, 4.428, 20.756], [1.772, 2.754, 24.001], [0.732, 8.002, 24.848], [7.71, 9.699, 20.519], [1.38, 9.844, 20.118], [2.482, 2.737, 22.107], [7.643, 9.218, 16.033], [4.983, 2.754, 21.567], [9.097, 9.17, 13.274], [5.746, 2.488, 12.455], [3.569, 8.55, 16.217], [1.799, 1.603, 14.173], [4.02, 5.148, 16.116], [6.937, 2.787, 16.479], [3.535, 8.214, 18.253], [5.605, 4.763, 18.767], [8.12, 4.458, 18.333], [3.252, 7.99, 20.193], [10.145, 3.482, 10.224], [3.382, 1.825, 12.526], [1.256, 0.996, 18.521], [10.138, 6.23, 19.466], [9.831, 1.747, 10.963], [9.774, 8.856, 16.972], [5.294, 0.074, 15.81], [0.217, 2.565, 17.195], [5.907, 7.721, 15.525]]}, "structure_after_r2SCAN": {"cell_angstrom": [10.5, 10.5, 30.0], "elements": "O O Si O Si Si Si O O O O Si O O O O O O O Si O Si O Si O Si Si O O Si O Si O O O O O Si O O Si O Si Si O O Si O O O O Si Si O O O Si O Si O O O O O O O O Si O Si Si O O O O O Hf O O Hf Hf Hf O O Hf O O O O O Hf O O Hf Hf Hf Hf O O O O O Hf O Hf O O O Hf O O O O O O O Hf Hf Hf Hf Hf O Hf Hf O O O O O O Hf O O Hf O O O Hf O O Hf O O O Pb Pb O Pb O O Ta O O O O O O O Ta Pb O Pb Pb", "tags": "1010111001001001011010101001001001000011101110100000010011100111011000101121211111112112222112121211112112212112222211111121211111112111122111111111111111111111111", "positions_angstrom": [[3.684, 1.357, 9.969], [4.858, 1.587, 7.619], [4.972, 6.868, 9.514], [4.294, 5.002, 6.697], [3.795, 4.373, 14.67], [2.811, 0.992, 11.271], [3.855, 10.002, 15.578], [9.667, 4.363, 6.102], [8.791, 8.791, 8.245], [1.234, 1.361, 11.057], [9.619, 6.216, 7.765], [8.195, 3.984, 6.723], [4.192, 6.062, 10.715], [8.882, 0.385, 5.151], [7.023, 5.058, 6.366], [8.018, 2.586, 10.747], [2.601, 3.229, 5.886], [2.999, 9.893, 11.451], [7.216, 1.627, 14.03], [2.325, 1.642, 5.987], [9.204, 0.895, 15.404], [7.65, 1.052, 5.996], [0.428, 8.5, 12.294], [9.894, 7.629, 8.502], [5.456, 9.308, 12.41], [5.708, 5.776, 6.954], [1.197, 8.036, 6.226], [9.552, 6.265, 12.356], [0.794, 8.129, 7.823], [0.125, 5.529, 6.671], [5.854, 8.079, 10.128], [8.999, 10.402, 8.251], [2.305, 1.253, 7.59], [3.5, 7.635, 12.719], [0.942, 1.291, 5.244], [7.701, 0.554, 7.548], [5.988, 5.991, 8.542], [3.509, 1.893, 8.496], [7.873, 9.487, 11.43], [7.065, 7.158, 12.242], [3.187, 6.214, 12.034], [0.524, 9.231, 5.373], [6.593, 8.551, 11.494], [3.849, 9.18, 12.62], [5.263, 3.677, 14.328], [8.339, 3.732, 8.319], [0.254, 7.096, 11.555], [3.242, 3.494, 8.506], [4.696, 9.592, 7.063], [5.389, 7.23, 6.293], [7.774, 2.646, 5.944], [4.857, 0.524, 6.361], [4.173, 8.086, 6.97], [7.997, 5.252, 10.524], [3.883, 7.493, 8.464], [3.593, 0.827, 5.378], [8.558, 3.881, 9.9], [3.447, 9.918, 13.998], [8.005, 5.83, 12.064], [1.544, 5.079, 7.331], [6.196, 0.616, 5.463], [9.578, 1.431, 12.792], [3.498, 5.158, 13.217], [10.169, 7.318, 10.05], [0.556, 6.672, 5.605], [9.396, 0.463, 9.709], [1.632, 6.207, 11.547], [10.387, 0.167, 5.73], [2.803, 8.039, 6.11], [2.924, 4.26, 7.101], [8.819, 1.905, 14.19], [10.269, 0.291, 7.341], [3.039, 1.002, 20.206], [8.444, 1.03, 22.023], [6.089, 4.467, 22.994], [2.868, 0.653, 16.157], [1.815, 6.213, 23.97], [5.066, 6.234, 21.571], [2.224, 3.195, 18.278], [1.686, 6.21, 20.192], [7.175, 4.166, 15.04], [7.23, 0.611, 16.193], [2.564, 3.383, 14.933], [8.491, 7.849, 22.033], [9.5, 0.964, 23.748], [9.965, 2.706, 19.33], [0.349, 0.893, 20.88], [6.088, 0.966, 23.001], [8.286, 2.714, 24.095], [3.144, 7.965, 23.932], [6.977, 6.219, 22.375], [7.366, 4.747, 13.046], [2.642, 6.303, 18.303], [1.815, 9.71, 23.974], [4.104, 7.991, 22.114], [6.978, 2.716, 22.376], [1.446, 2.541, 20.248], [8.284, 6.209, 24.091], [7.657, 6.235, 20.266], [4.383, 9.931, 18.382], [7.721, 1.024, 18.15], [5.404, 7.316, 17.792], [9.502, 4.465, 23.735], [4.73, 2.504, 18.104], [6.7, 2.939, 18.458], [3.14, 0.962, 23.921], [0.063, 2.707, 23.032], [9.058, 3.428, 14.622], [6.978, 9.716, 22.379], [8.499, 4.443, 21.966], [2.559, 6.262, 22.092], [8.283, 9.71, 24.101], [0.062, 6.212, 23.035], [0.062, 9.71, 23.043], [6.087, 7.966, 23.002], [0.775, 4.46, 24.808], [4.088, 4.476, 22.059], [4.071, 0.957, 22.1], [3.741, 4.573, 18.113], [9.251, 4.538, 20.063], [3.315, 1.113, 18.15], [7.213, 5.796, 16.124], [9.5, 7.965, 23.744], [9.144, 7.958, 20.084], [3.142, 4.466, 23.92], [8.419, 7.668, 18.179], [9.917, 9.699, 19.143], [2.539, 9.723, 22.066], [1.868, 8.949, 18.261], [7.503, 2.611, 20.311], [7.057, 6.187, 18.231], [5.051, 9.732, 21.554], [0.774, 0.965, 24.817], [8.876, 0.841, 20.006], [0.641, 8.047, 20.731], [3.249, 4.621, 20.167], [0.719, 4.399, 20.738], [1.814, 2.712, 23.968], [0.773, 7.959, 24.815], [7.762, 9.657, 20.483], [1.423, 9.815, 20.108], [2.534, 2.7, 22.075], [7.725, 9.2, 16.049], [5.03, 2.712, 21.531], [9.108, 9.185, 13.267], [5.768, 2.541, 12.383], [3.628, 8.528, 16.192], [1.828, 1.561, 14.185], [4.044, 5.127, 16.084], [6.943, 2.759, 16.438], [3.613, 8.196, 18.228], [5.665, 4.738, 18.697], [8.18, 4.414, 18.301], [3.33, 7.955, 20.158], [10.163, 3.517, 10.193], [3.408, 1.803, 12.522], [1.292, 0.979, 18.492], [10.213, 6.197, 19.434], [9.871, 1.773, 10.927], [9.872, 8.814, 16.953], [5.373, 0.021, 15.708], [0.255, 2.551, 17.19], [5.981, 7.726, 15.515]]}, "run_times": ["melt and quench of 2 cells with the learned potential PET-MAD, 64 runs (163 atoms): 2,686 to 6,185 s each on 4 vCPUs (AMD EPYC).", "r²SCAN relaxation, 128 runs (163 atoms): 104 to 767 s each on 16 vCPUs (AMD EPYC, Intel Xeon).", "HSE06 single point, 4 runs (163 atoms): 394 to 766 s each on 16 vCPUs (AMD EPYC, Intel Xeon)."]}